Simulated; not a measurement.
{"formula": "LaBiO4", "space_group": "C2/c", "property": "point defect", "of": {"defect": "Bi on La's site"}, "method": {"name": "DD-RSH-CAM supercell at one k-point, with the atoms held where r²SCAN left them after a search in PBEsol, and corrected for its size", "program": "VASP 6.6.1, with our DFT code for the band gap and the permittivities, and pydefect 0.10.1 for the correction", "known_error": "This sort of defect wasn't checked systematically, but donors' levels deeper than 0.1 eV were 0.4 eV from measured ones on average, and anion vacancies' 0.2 eV."}, "notes": ["Charges from +2 to 0 were calculated, in a supercell of 60 atoms whose images lie 10.5 Å apart. There, at one mean-value k-point, away from Γ, VASP relaxed eleven defect structures with PBEsol, and then, with r²SCAN, the best at each charge that the defect held. A relaxation stops, often at its first step in the second functional, once it is predicted to gain under 4 meV more in the first or 8 meV in the second, and that gain is counted. One that runs out of steps may have up to 50 meV left. The size correction (after Kumagai and Oba) uses a static permittivity of 14 to 22 by axis.", "Only the nearest neighbours are listed, so longer bonds may be left out.", "The remaining notes are on the crystal's structure and ground state.", "The gap in r²SCAN is typically 20 to 30% too narrow, by our tests."], "caution": "Some of these results are doubtful; see the notes after them.", "values": {"host_band_gap_eV": 3.43, "stable_charges": [2, 1, 0], "further_charges_may_be_stable": true, "transition_levels": [{"charges": "+2/+1", "above_valence_band_eV": 1.36, "below_conduction_band_eV": 2.08}, {"charges": "+1/0", "above_valence_band_eV": 1.51, "below_conduction_band_eV": 1.92}]}, "structure": {"cell": {"a": 7.433, "b": 11.575, "c": 5.333, "beta": 128.98}, "sites": [["La", "4e", 0, 0.139, 0.25], ["Bi", "4e", 0, 0.5952, 0.25], ["O", "8f", 0.159, 0.2882, 0.6624], ["O", "8f", 0.2306, 0.4706, 0.2215]], "relaxed_in": "r²SCAN", "starting_structure": "a calculated one from the Open Quantum Materials Database"}, "ground_state": {"method": "r²SCAN", "program": "our DFT code", "energy_above_hull_meV_per_atom": 18, "magnetic_order": "none"}, "notes_on_the_results": {"notes": ["VASP then ran DD-RSH-CAM on three of the defect's structures and on the perfect cell, with the atoms held. Those are the states that were stable in r²SCAN or might become so, and the hybrid hasn't tested any other charge. The valence-band top is the perfect cell's highest level, moved by r²SCAN's step from its k-point to the true top, and the gap of 3.4 eV is DD-RSH-CAM's by our DFT code. These values leave out spin–orbit coupling, which widens the ground state's gap by 0.03 eV. DD-RSH-CAM's share of exact exchange falls from 100% at short range to 20% at long range, which is the inverse of the crystal's electronic permittivity, and is half way between at 0.4 Å.", "As the Fermi level rises through the gap, the defect's charge goes from +2 to +1, then 0. (+2/+1) lies 1.36 eV above the valence-band top and 2.08 eV below the conduction-band bottom. (+1/0) lies 1.51 eV above the valence-band top and 1.92 eV below the conduction-band bottom. No negative state was found to be stable in the gap.", "Counting from the valence-band top, the study from r²SCAN's energies, in HSE06's gap of 2.5 eV, has (+2/+1) at 0.97 eV; (+1/0) at 1.14 eV. That puts (+2/+1) 1.49 eV and (+1/0) 1.32 eV below HSE06's conduction-band bottom.", "At a charge of +2, it has 7 O at 2.16 to 2.91 Å, where La had 8 O at 2.42 to 2.73 Å (of which 1 O is now 2.93 Å away). At a charge of +1, with one unpaired electron and 49% of the atoms' spin on two O, it has 8 O at 2.23 to 2.90 Å, where La had 8 O at 2.42 to 2.73 Å. At a charge of 0, it has 8 O at 2.29 to 2.89 Å, where La had 8 O at 2.42 to 2.73 Å.", "At a charge of +2, DD-RSH-CAM leaves a force of 0.9 eV/Å, net of any in the perfect cell, on an atom, so that state might gain up to some tenths of an eV by relaxing.", "No run was made at a negative charge, since the search stops where PBEsol shows no level of the defect's own for more electrons, so such a state isn't ruled out.", "The charge +1 is stable by only 0.07 eV, which is within this method's error, so it may not be stable at all. In our tests on nine oxides of Zn, Cd or main-group metals, DD-RSH-CAM's gap was always wider than the measured one, by 0.7 eV on average. So this gap may be too wide, and levels may lie nearer one edge or both than is given.", "The remaining notes are on the crystal's structure and ground state.", "The crystal lies 18 meV per atom above another structure of this formula, one from our own calculations in space group P2_1/c."]}, "run_times": {"this_property": ["Our DFT code, r²SCAN DFPT permittivity and Born charges with their ground state (12 atoms, 90 k-points, further k-points of its own for the field's response): 47 s on 16 vCPUs (AMD EPYC).", "Our DFT code, RPA@r²SCAN dielectric matrix at one q-point with its ground state (12 atoms, 4 k-points, 744 empty bands, 150 eV screening cutoff): 17 s on 16 vCPUs (AMD EPYC).", "Our DFT code, DD-RSH-CAM single point (12 atoms, 90 k-points): 78 s on 16 vCPUs (AMD EPYC).", "Our DFT code, DD-RSH-CAM's screened stand-in single point with band energies (12 atoms, 90 k-points, bands at 1 k-point): 2.0 min on 16 vCPUs (AMD EPYC).", "Our DFT code, r²SCAN single point (12 atoms, 48 k-points): 10 s on 4 vCPUs (AMD EPYC).", "Our DFT code, HSE06 single point with band energies (12 atoms, 90 k-points, bands at 1 k-point): 98 s on 16 vCPUs (AMD EPYC).", "Our DFT code, r²SCAN single point with band energies (12 atoms, 128 k-points, bands at 4 k-points): 13 s on 4 vCPUs (AMD EPYC).", "Our DFT code, r²SCAN DFPT Γ-point phonons, permittivity and Born charges with their ground state (12 atoms, 90 k-points, further k-points of its own for the field's response): 91 s on 16 vCPUs (AMD EPYC).", "pydefect, finite-size charge corrections, 10 runs: 2 to 4 s each on 4 vCPUs (AMD EPYC), summing to 28 s.", "Its runs, timed or not, include those on the perfect crystal, and the semilocal search for the defect's structures."]}}